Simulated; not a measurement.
{"formula": "BaCrAsO6", "space_group": "P312", "property": "orbital make-up of the electronic states", "method": {"name": "r²SCAN+U (U = 1 eV on Cr), with Löwdin's projections of the states", "program": "our DFT code", "known_error": "In our tests on eleven compounds of Cr to Ni, VASP's U, which acts on other orbitals than our DFT code's, gave the d states 1 to 9 points more of the valence edge, in one made the lowest empty state another band's, and moved the d states' centre up by up to 0.4 eV and the anion's p down by up to 0.6 in the five where those were compared, while another choice of orbitals often changes a share by 10 to 60% of itself."}, "notes": ["Our DFT code projects the states on free atoms' orbitals, made orthogonal by Löwdin's method, and our own script averages over energy, so counts and shares are approximate.", "A shell's centre is the mean energy of the middle 80% of its filled states, over all its element's atoms, and its marks are the means around their 10% and 90% points. Its count includes its share of the bonds, so a formally empty shell has one too.", "What a shell has below the lowest energy that is counted, as in the 2s bands of N, O and F, is left out, so its count can be short.", "Energies are from the valence-band top, and states are counted down to −12 eV, or −17 for Ba 5p and As 4s. A shell may have gaps between its marks, so its centre is a mean and needn't be a level. Weight in a distant band can pull a mark far out, and the centre too.", "The U lowers the filled states of the shell that it acts on and raises the empty ones, so these figures depend on its size.", "The shares of the highest filled and the lowest empty state are means over any states that are degenerate with them. Those within 0.3 eV can differ, since a flatter band nearby can outweigh that state.", "The rest of the states lies in shells that aren't named, such as most elements' outer s, or in no orbital, as between the atoms. Most metals' empty p shells aren't projected on, so their neighbours' counts and shares take in part of that weight.", "The empty d shell of Ba is projected on for the shares, and not for the counts.", "The d shell of Ba is wide enough to take in part of the neighbours' states, so its weight in the filled states can be too high.", "These states are calculated without spin–orbit coupling, which would split Ba 5p.", "The remaining notes are on the crystal's structure and ground state.", "In our tests on oxides, the gap in r²SCAN with a U missed measured ones by 0.5 eV on average, and was about as often too wide as too narrow.", "r²SCAN+U can choose the wrong magnetic order, or give one to a crystal that really has none."], "caution": "The crystal's structure or ground state is in some doubt; see the notes after the results.", "structure": {"cell": {"a": 4.968, "c": 5.719}, "sites": [["Ba", "1a", 0, 0, 0], ["Cr", "1d", "1/3", "2/3", 0.5], ["As", "1f", "2/3", "1/3", 0.5], ["O", "6l", 0.407, 0.0038, 0.6858]], "relaxed_in": "r²SCAN+U (U = 1 eV on Cr)", "starting_structure": "a calculated one from the Alexandria database"}, "values": {"filled_shells": {"Ba 5p": {"electrons_per_atom": 5.9, "centre_eV": -10.41, "lower_mark_eV": -10.6, "upper_mark_eV": -9.0}, "Cr 3d": {"electrons_per_atom": 3.9, "centre_eV": -3.42, "lower_mark_eV": -5.8, "upper_mark_eV": -0.8}, "As 4s": {"electrons_per_atom": 0.6, "centre_eV": -8.95, "lower_mark_eV": -10.2, "upper_mark_eV": -6.2}, "As 4p": {"electrons_per_atom": 1.1, "centre_eV": -5.41, "lower_mark_eV": -6.0, "upper_mark_eV": -2.8}, "O 2p": {"electrons_per_atom": 4.9, "centre_eV": -2.69, "lower_mark_eV": -6.0, "upper_mark_eV": -0.9}}, "shares_within_0.3_eV_of_the_valence_band_top_percent": {"O 2p": 57, "Cr 3d": 37, "Ba 5d": 2, "As 4s": 1, "As 4p": 1, "the rest": 3}, "shares_within_0.3_eV_of_the_conduction_band_bottom_percent": {"Cr 3d": 56, "O 2p": 38, "Ba 5d": 1, "As 4p": 1, "the rest": 4}, "shares_of_the_highest_filled_state_percent": {"O 2p": 60, "Cr 3d": 36, "As 4p": 1, "Ba 5d": 1, "the rest": 2}, "shares_of_the_lowest_empty_state_percent": {"Cr 3d": 60, "O 2p": 33, "Ba 5d": 2, "As 4p": 1, "the rest": 5}}, "ground_state": {"method": "r²SCAN+U", "program": "our DFT code", "energy_above_hull_meV_per_atom": 120, "magnetic_order": "antiferromagnetic"}, "notes_on_the_results": {"notes": ["The highest energy at which Ba 5p holds most of the states is −10.24 eV, and the next band begins 0.60 eV above that.", "The remaining notes are on the crystal's structure and ground state.", "The electrons with a U may settle in several states, and this is the lowest that a search found in this cell."]}, "run_times": {"this_property": ["Our DFT code, r²SCAN+U single point with density of states, 2 runs (18 atoms, 6×6×6 k-mesh, 13×13×13 k-mesh for the density of states, spin-polarised): 5.5 to 7.5 min each on 16 vCPUs (AMD EPYC).", "Of these, the runs added for the analysis of the shells (methods run: r²SCAN+U) used 2.0 vCPU-hours.", "Of these, the runs added for the analysis of the band edges (methods run: r²SCAN+U) used 88 vCPU-minutes.", "A calculation may also rest on runs that weren't added for it."]}}